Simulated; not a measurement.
{"formula": "SrSiO3", "space_group": "C2/c", "property": "point defect", "of": {"defect": "interstitial Si"}, "method": {"name": "HSE06 supercell at one k-point, with the atoms held where r²SCAN left them after a search in PBEsol, and corrected for its size", "program": "VASP 6.6.1, with our DFT code for the band gap and the permittivities, and pydefect 0.10.1 for the correction", "known_error": "This sort of defect wasn't checked systematically, but donors' levels deeper than 0.1 eV were 0.3 eV from measured ones on average, and anion vacancies' 0.5 eV."}, "notes": ["Charges from +4 to 0 were calculated, in a supercell of 90 atoms whose images lie 10.9 Å apart. There, at one mean-value k-point, away from Γ, VASP relaxed 19 defect structures with PBEsol, and then, with r²SCAN, the best at each charge that the defect held. A relaxation stops, often at its first step in the second functional, once it is predicted to gain under 4 meV more in the first or 8 meV in the second, and that gain is counted. One that runs out of steps may have up to 50 meV left. The size correction (after Kumagai and Oba) uses a static permittivity of 6.4 to 7.6 by axis.", "Each charge's spin was chosen in PBEsol, at a k-point that splits degenerate levels, so a higher one may be the true one. Only its likeliest places were calculated, so a lower one may have been missed. Only the nearest neighbours are listed, so longer bonds may be left out.", "The remaining notes are on the crystal's structure and ground state.", "The gap in r²SCAN is typically 20 to 30% too narrow, by our tests."], "caution": "Some of these results are doubtful; see the notes after them.", "values": {"host_band_gap_eV": 6.42, "stable_charges": [4, 2, 1, 0], "further_charges_may_be_stable": true, "transition_levels": [{"charges": "+4/+2", "above_valence_band_eV": 2.65, "below_conduction_band_eV": 3.77}, {"charges": "+2/+1", "above_valence_band_eV": 4.57, "below_conduction_band_eV": 1.85}, {"charges": "+1/0", "above_valence_band_eV": 4.81, "below_conduction_band_eV": 1.61}]}, "structure": {"cell": {"a": 12.346, "b": 7.152, "c": 10.892, "beta": 111.61}, "sites": [["Sr", "4c", 0.25, 0.25, 0], ["Sr", "8f", 0.0869, 0.2404, 0.4991], ["Si", "4e", 0, 0.8316, 0.25], ["Si", "8f", 0.1239, 0.4579, 0.2463], ["O", "4e", 0, 0.3686, 0.25], ["O", "8f", 0.0472, 0.0654, 0.8892], ["O", "8f", 0.1067, 0.3105, 0.7482], ["O", "8f", 0.127, 0.4079, 0.105], ["O", "8f", 0.2224, 0.4059, 0.3846]], "relaxed_in": "r²SCAN", "starting_structure": "a measured one from the Crystallography Open Database"}, "ground_state": {"method": "r²SCAN", "program": "our DFT code", "energy_above_hull_meV_per_atom": 0, "magnetic_order": "none"}, "notes_on_the_results": {"notes": ["VASP then ran HSE06 on five of the defect's structures and on the perfect cell, with the atoms held. Those are the states that were stable in r²SCAN or might become so, and the hybrid hasn't tested any other charge. The valence-band top is the perfect cell's highest level, moved by r²SCAN's step from its k-point to the true top, and the gap of 6.4 eV is HSE06's by our DFT code.", "As the Fermi level rises through the gap, the defect's charge goes from +4 to +2, then +1, then 0. (+4/+2) lies 2.65 eV above the valence-band top and 3.77 eV below the conduction-band bottom. It takes more than one electron at once (negative U), and there the charge +3 lies 0.92 eV higher. (+2/+1) lies 4.57 eV above the valence-band top and 1.85 eV below the conduction-band bottom. (+1/0) lies 4.81 eV above the valence-band top and 1.61 eV below the conduction-band bottom. No negative state was found to be stable in the gap.", "Counting from the valence-band top, the study from r²SCAN's energies, in the same gap, has (+4/+2) at 2.62 eV; (+2/+1) at 4.44 eV; (+1/0) at 4.80 eV.", "At a charge of +2, it has 3 O at 1.79 Å, and 3 O atoms have moved 0.8 Å towards it. At a charge of +1, with one unpaired electron and 57% of the atoms' spin on one Si, it has 2 O at 1.83 Å, and 2 O atoms have moved 0.6 to 0.7 Å towards it. At a charge of 0, it has 2 O at 1.90 Å, and one O atom has moved 0.8 Å towards it. At a charge of +4, it has 4 O at 1.64 Å, and 3 O atoms have moved 0.7 to 0.8 Å towards it.", "No run was made at a negative charge, since the search stops where PBEsol shows no level of the defect's own for more electrons, so such a state isn't ruled out.", "The charge +1 is stable by only 0.12 eV, which is within this method's error, so it may not be stable at all. HSE06 often makes so wide a gap too narrow, by a few tenths of an eV or, in the widest, by over 2 eV, so levels may lie further from one edge or both than is given, and one just inside the true gap may be missed."]}, "run_times": {"this_property": ["Our DFT code, r²SCAN single point (30 atoms, 24 k-points): 13 s on 4 vCPUs (AMD EPYC).", "Our DFT code, HSE06 single point with band energies (30 atoms, 15 k-points, bands at 1 k-point): 87 s on 16 vCPUs (AMD EPYC).", "Our DFT code, r²SCAN single point with band energies (30 atoms, 48 k-points, bands at 4 k-points): 8 s on 16 vCPUs (AMD EPYC).", "Our DFT code, r²SCAN DFPT Γ-point phonons, permittivity and Born charges with their ground state (30 atoms, 24 k-points, further k-points of its own for the field's response): 66 s on 16 vCPUs (AMD EPYC).", "pydefect, finite-size charge corrections, 24 runs: 2 to 3 s each on 4 vCPUs, summing to 56 s.", "Its runs, timed or not, include those on the perfect crystal, and the semilocal search for the defect's structures."]}}